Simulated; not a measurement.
{"formula": "Sr4Ru4O11", "space_group": "P1", "property": "magnetic ground state among collinear orders", "method": {"name": "r²SCAN", "program": "dft", "known_error": "On oxides and halides that come out as metals without a U in our tests, it told rightly whether a magnet has a net moment or is an antiferromagnet in 25 of 44, and gave moments to 32 of 38 that have no magnetic order. Its competing phases and elements may have used any of our builds. Put on one zero, their energies agreed within 0.13 meV per atom in nine of ten, but about one magnetic run in fifty ended in another state."}, "notes": ["The moments are spins alone, and a site's is that within a sphere whose radius is about 0.4 of its atom's shortest bond. That holds only a third to three quarters of a 4d or 5d ion's spin.", "A label such as Ru1 counts that element's sites, in the structure's order.", "Without a U, r²SCAN can turn an insulating oxide or halide with moments into a metal.", "r²SCAN can give a metal moments that are too large, or that the real one lacks, and can choose the wrong order."], "caution": "Some of these results are doubtful; see the notes after them.", "structure": {"cell": {"a": 5.564, "b": 5.57, "c": 7.833, "alpha": 90.31, "beta": 89.63, "gamma": 90.47}, "sites": [["Sr", "1a", 0, 0, 0], ["Sr", "1a", 0.0138, -0.0119, 0.498], ["Sr", "1a", 0.4761, 0.4753, 1.0025], ["Sr", "1a", 0.4897, 0.4635, 0.4961], ["Ru", "1a", -0.0152, 0.4887, 0.749], ["Ru", "1a", -0.0143, 0.4842, 0.249], ["Ru", "1a", 0.4969, 0.973, 0.2493], ["Ru", "1a", 0.5064, 0.9667, 0.7492], ["O", "1a", -0.0589, 0.456, 0.9945], ["O", "1a", 0.2116, 0.7582, 0.2155], ["O", "1a", 0.24, 0.736, 0.7885], ["O", "1a", 0.2686, 0.2562, 0.2507], ["O", "1a", 0.2418, 0.2404, 0.7477], ["O", "1a", 0.4692, 0.9271, 0.5036], ["O", "1a", 0.542, 0.0052, 0.9952], ["O", "1a", 0.7027, 0.69, 0.2473], ["O", "1a", 0.7473, 0.2226, 0.7098], ["O", "1a", 0.7705, 0.1983, 0.2827], ["O", "1a", 1.0118, 0.5334, 0.5034]], "relaxed_in": "r²SCAN", "starting_structure": "a calculated one from the Open Quantum Materials Database"}, "values": {"magnetic_order": "ferromagnetic", "kind_of_order_is_decided_in_this_method": true, "net_moment_μB_per_formula_unit": 8.0, "magnetisation_T": 0.38, "site_moments_μB": {"Ru1": 1.18, "Ru2": 0.98, "Ru3": 1.0, "Ru4": 1.41, "O1": 0.19, "O2": 0.17, "O3": 0.18, "O4": 0.15, "O5": 0.03, "O6": 0.19, "O7": 0.2, "O8": 0.17, "O9": 0.18, "O10": 0.17, "O11": 0.19}, "spin_polarisation_at_fermi_level_percent": -100, "whole_band_gap_of_the_insulating_spin_eV": 0.4, "list_of_orders": [{"order": "parallel spins", "energy_meV_per_magnetic_atom": 0}, {"order": "spins opposed in none of the Ru1–Ru4 pairs at 3.78 Å, none of the Ru2–Ru3 pairs at 3.87 Å, half of the Ru1–Ru2 pairs at 3.92 Å, half of the Ru3–Ru4 pairs at 3.92 Å and all of the Ru2–Ru4 pairs at 5.44 Å", "energy_meV_per_magnetic_atom": 15.2}, {"order": "spins opposed in none of the Ru1–Ru4 pairs at 3.78 Å, none of the Ru2–Ru3 pairs at 3.87 Å, half of the Ru1–Ru2 pairs at 3.92 Å, half of the Ru3–Ru4 pairs at 3.92 Å and none of the Ru2–Ru4 pairs at 5.44 Å", "energy_meV_per_magnetic_atom": 15.4}]}, "ground_state": {"method": "r²SCAN", "program": "dft", "energy_above_hull_meV_per_atom": 98}, "notes_on_the_results": {"notes": ["By their coarse meshes of k-points, the list's energies can be several meV off.", "The polarisation is averaged over about 0.1 eV, and is negative since it favours the minority spin.", "The crystal's relaxation moved far from the starting structure.", "The crystal's structure is within 0.1 Å of space group C2.", "Another structure of this formula, one built by analogy with a form of Sr₄Fe₄O₁₁, in space group Cmmm, lies 8 meV per atom below the crystal.", "The pairs that O bridges at over 140° are Ru–O–Ru at 3.86 to 4.12 Å (160 to 178°).", "This is the lowest state found from 36 collinear starts. The list's distances and energies, per Ru, are from rougher runs with fewer k-points, on the structure relaxed from parallel spins. With the two compared states relaxed and with the full k-points, the best other state of short period (spins opposed in all of the Ru1–Ru4 pairs at 3.78 Å, all of Ru2–Ru3 at 3.87 Å, none of Ru1–Ru2 at 3.92 Å, none of Ru3–Ru4 at 3.92 Å and all of Ru2–Ru4 at 5.44 Å) lies 27 meV per Ru higher. An order that turns over less often, as with two layers up and two down, or unevenly, as with one spin in four, lies closer to parallel spins, at +11.5 meV per Ru with the full k-points, but isn't counted as the best other state. At least one more order whose period is longer than the shortest in its direction lies closer too, and isn't counted either. The list leaves out further states, from +41 up.", "The best other state, which lay at +41 meV per Ru in the rougher runs, has relaxed into a structure that differs from the ground state's by a strain of up to 1.2% and shifts of up to 0.33 Å. A start with parallel spins that is relaxed from there reaches no clearly lower form.", "It is a half-metal, with its gap in the majority spin.", "The ground state leaves out spin–orbit coupling, which is strong on Ru, and can change or remove the moments, and with them the order and any gap."]}}